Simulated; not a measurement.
{"formula": "MgAl2O4", "space_group": "Cmcm", "property": "quasiparticle band gap", "method": {"name": "G₀W₀ from r²SCAN, without phonons or spin–orbit coupling", "program": "dft", "known_error": "In our tests on 11 crystals to which it gave over 7 eV, G₀W₀ from r²SCAN missed the measured band gap by 0.45 eV on average and by up to 0.9, and was too wide in all five oxides and too narrow in three of four fluorides."}, "notes": ["Excitons absorb light below this gap: by some tens of meV in a covalent semiconductor, by up to several tenths of an eV in an oxide, and by 1 to 4 eV where molecular ions or separate groups, such as NO₂⁻ or VO₄³⁻, hold them.", "The DFT code gives the quasiparticle levels, and our own scripts extrapolate them in plane waves and k-points and interpolate them onto a denser mesh of k-points.", "Coordinates of k are in the reciprocal axes of the conventional cell."], "caution": "Some of these results are doubtful; see the notes after them.", "structure": {"cell": {"a": 2.775, "b": 9.17, "c": 9.372}, "sites": [["Mg", "4c", 0, 0.1113, 0.25], ["Al", "8f", 0, 0.3656, 0.0731], ["O", "4a", 0, 0, 0], ["O", "4c", 0, 0.4518, 0.25], ["O", "8f", 0, 0.2699, 0.6101]], "relaxed_in": "r²SCAN", "starting_structure": "a calculated one from the Open Quantum Materials Database"}, "values": {"band_gap_eV": 8.73, "gap_type": "direct, or nearly so", "valence_top_at": "Γ", "conduction_bottom_at": "Γ", "least_direct_gap_eV": 8.73, "numerical_error_eV": 0.09, "quasiparticle_weight_at_valence_top": 0.82, "quasiparticle_weight_at_conduction_bottom": 0.86, "gap_between_the_same_states_in_r²SCAN_eV": 6.16, "gap_between_the_same_states_with_bare_exchange_eV": 16.3}, "ground_state": {"method": "r²SCAN", "program": "dft", "energy_above_hull_meV_per_atom": 97, "band_gap_eV": 6.16, "magnetic_order": "none"}, "notes_on_the_results": {"notes": ["Other k-points, in another valley or along a flat band, lie so near an edge in energy that whether the gap is direct is too close to tell. Taken at face value, the valence band is about as high at a point near k = (0, 0.4, 0) as at Γ.", "On 54 k-points, with the screening and the empty bands cut off at 100 eV, G₀W₀'s gap is an unconverged 8.23 eV. Extrapolating the mesh, from 24 and 54 points, changes that by −0.02 eV. Extrapolating the basis, by runs with harder PAW files and cutoffs of up to 260 eV on a coarser mesh, and by a remainder that is fitted to higher cutoffs in small cells, changes it by +0.52 eV. The numerical error is about ±0.09 eV, mostly from the basis.", "The remaining notes are on the crystal's structure and ground state.", "The crystal lies 97 meV per atom above another structure of this formula, a measured one (COD 9005807) in space group Fd-3m."]}, "run_times": {"this_property": ["G₀W₀@r²SCAN quasiparticle energies with their ground state, 6 runs (14 atoms): from 9 s (6 k-points, 311 bands, 100 eV screening cutoff) to 56 s (6 k-points, 1,191 bands, 260 eV screening cutoff) on 4 vCPUs (AMD EPYC), summing to 2.6 min.", "r²SCAN single point with band energies (14 atoms, 80 k-points, bands at 25 k-points): 10 s on 4 vCPUs (AMD EPYC).", "Together these used 11 vCPU-minutes."]}}